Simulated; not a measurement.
{"reaction": "NbCl5(C2H4) → NbCl5 + C2H4", "what": "Loss of C2H4 from pentachloro(ethylene)niobium as a neutral molecule, in the gas", "ligands": {"C2H4": "ethylene"}, "about": "Each species is calculated as one uncharged molecule in vacuum, in its lowest form found, whatever its form in a real solid, liquid or vapour. Molecules are chosen to fill series, and some have never been made.", "series": ["Loss of C2H4 from MCl5(C2H4) as a neutral molecule, in the gas", "Loss of L from NbCl5L as a neutral molecule, in the gas"], "method": {"program": "The DFT code, in Gaussian basis sets, with all electrons and scalar relativity (X2C).", "structures": "Shapes, conformers and spins were searched with the learned potential OrbMol-v2. The lowest few of each spin were then relaxed in PBE0-D3(BJ), which also gave the harmonic vibrations. That used x2c-TZVPPall on C and H, and the energies' basis on other atoms.", "energies": "Single points on those structures, each with a search for lower electronic states, in x2c-TZVPPall (quadruple zeta from K on) with added diffuse functions, and with no counterpoise correction. Open shells are unrestricted, and so is a singlet where that lowers it. Each species has the spin that is lowest in ωB97M-V, which is the main method. ωB97M(2) is a double hybrid.", "CCSD(T)": "On restricted Hartree–Fock orbitals, in x2c-TZVPPall, plus MP2's change on going to x2c-QZVPPall with added diffuse functions. Hf to Hg instead have cc-pwCVTZ-PP and cc-pwCVQZ-PP, with core potentials. The valence is correlated, with any shells just under it, and the rest is frozen. It isn't extrapolated to a complete basis.", "thermal_terms": "An ideal gas at 1 bar, of rigid rotors with PBE0-D3(BJ)'s unscaled harmonic vibrations. The entropy of modes under about 100 cm⁻¹ is damped by Grimme's formula. Only one conformer counts, so entropies and free energies of floppy molecules are rough. All the methods share these terms, and the spin–orbit shift.", "charges_and_bond_orders": "Intrinsic charges and spin populations come from the DFT code's own form of intrinsic atomic orbitals, and bond orders are Wiberg–Mayer indices in similar orbitals.", "spin_orbit_coupling": "Its shift is that of self-consistent two-component PBE0, in a triple-zeta basis with spin–orbit core potentials on heavy atoms. A light degenerate radical has its first-order lowering instead, and a free F, Cl or Br atom has its hydride's shift plus that lowering (an atom's from the DFT code's built-in PBE atom)."}, "check_against_measurements": "This reaction counts as unchecked, as the check had too few cases like it. On 25 measured binding enthalpies of neutral ligands (mostly CO on transition metals, and amines and ethers on group 13), ωB97M-V is off by a mean of 13 kJ/mol (12%), and misses the marks that were set beforehand.", "check_of_the_search": "Of 139 random reactions that were searched again, with 2.5 times the effort and other random starts, 0 of 263 species and 2 of 32 saddles came out over 4 kJ/mol lower. The largest fall in a barrier was 41 kJ/mol (13%). The reaction enthalpies moved by a mean of 0.1 kJ/mol (0.04%). That leaves out 1 whose repeat hadn't ended.", "products_less_reactants": {"enthalpy_at_298_K_kJ_per_mol": {"ωB97M-V": 25.1, "PBE0-D3(BJ)": 24.7, "r²SCAN-D4": 21.9, "ωB97M(2)": 26.5, "CCSD(T)": 23.8}, "agreement": "The 5 values agree on its sign. They span 5 kJ/mol, or 18% of ωB97M-V's.", "its_parts_kJ_per_mol": {"ωB97M-V electronic energy": 31.8, "spin–orbit shift": -0.1, "PBE0-D3(BJ) zero-point energy": -7.2, "heating to 298 K": 0.6}, "PBE0-D3(BJ)_entropy_at_298_K_J_per_mol_K": 143, "ωB97M-V_Gibbs_energy_at_1_bar_kJ_per_mol": {"298 K": -18, "500 K": -46, "700 K": -74}, "D3(BJ)_dispersion's_part_of_PBE0's_value_kJ_per_mol": 20.4}, "the_broken_bond_in_PBE0-D3(BJ)": {"ligand": "C2H4", "binds": "by 2 of its 2 possible donor atoms", "distances_Å": {"Nb–C": [2.977, 2.977]}, "sum_of_those_bonds'_orders": 0.21, "ligand's_intrinsic_charge_e": 0.09, "ligand's_Bader_charge_e": 0.08, "electronic_energy_to_part_the_unrelaxed_fragments_kJ_per_mol": 56, "their_relaxation_afterwards_kJ_per_mol": {"the rest": -23, "the ligand": -1}}, "ceilings_on_the_rate": {"method": "A rough ceiling, as no path was searched: the equilibrium constant, times the rate at which the two products would rejoin if every collision of hard spheres 5 Å across did so, and at most kT/h. A barrier to rejoining, a change of spin or the need to line up makes the real rate lower, perhaps by powers of ten. It's the forward rate alone, in the high-pressure limit, so a small molecule at a reactor's pressure can be far slower, and a surface far faster. The rates aren't checked against measurements, and an error of 10 kJ/mol changes one 8-fold at 300 °C. The methods share their entropies, whose error can be tenfold too, and isn't in the spread.", "200 °C": "In every method it's at the cap that kT/h sets, 10^13.0 per s, so the energies don't limit it.", "300 °C": "In every method it's at the cap that kT/h sets, 10^13.1 per s, so the energies don't limit it.", "400 °C": "In every method it's at the cap that kT/h sets, 10^13.1 per s, so the energies don't limit it."}, "species": [{"species": "NbCl5(C2H4)", "name": "pentachloro(ethylene)niobium", "formula": "C2H4Cl5Nb", "spin": "singlet", "starts_relaxed": {"by the learned potential": 40, "by DFT, until clearly higher": 4}, "in_PBE0-D3(BJ)": {"bonds_to_the_centre": [{"ligand": "Cl", "count": 4, "distances_Å": {"Nb–Cl": 2.32}, "bond_order": 0.93, "relaxed_force_constant_N_per_m": 201, "ligand's_intrinsic_charge_e": -0.3}, {"ligand": "Cl", "count": 1, "distances_Å": {"Nb–Cl": 2.241}, "bond_order": 1.15, "relaxed_force_constant_N_per_m": 272, "ligand's_intrinsic_charge_e": -0.17}, {"ligand": "C2H4", "count": 1, "binds": "by 2 of its 2 possible donor atoms", "distances_Å": {"Nb–C": [2.977, 2.977]}, "sum_of_those_bonds'_orders": 0.21, "ligand's_intrinsic_charge_e": 0.09}], "angles_degrees": {"C2H4–Nb–Cl": [78, 84, 180], "Cl–Nb–Cl": [89, 96, 102, 156, 168]}, "centre's_charge_e": {"intrinsic": 1.29, "Bader": 2.44}, "dipole_moment_D": 1.86, "highest_filled_level_eV": -8.64, "orbital_gap_eV": 4.52, "zero_point_energy_kJ_per_mol": 159.0, "entropy_at_298_K_J_per_mol_K": 470, "strongest_harmonic_infrared_bands_[cm⁻¹,km/mol]": [[370, 65], [390, 206], [409, 136], [429, 133], [1034, 140]], "atoms_Å": "Nb 0.000 0.000 0.000; Cl 0.802 -2.110 -0.538; Cl -2.121 -0.709 -0.579; Cl 2.120 0.841 -0.365; Cl -0.798 2.177 0.077; Cl 0.004 -0.316 2.219; C -0.234 1.029 -2.783; C 0.228 -0.210 -2.961; H 0.436 1.874 -2.684; H -1.296 1.240 -2.772; H 1.289 -0.415 -3.012; H -0.443 -1.049 -3.099"}}, {"species": "NbCl5", "name": "niobium pentachloride", "formula": "Cl5Nb", "spin": "singlet", "starts_relaxed": {"by the learned potential": 16, "by DFT, until clearly higher": 3}, "in_PBE0-D3(BJ)": {"bonds_to_the_centre": [{"ligand": "Cl", "count": 3, "distances_Å": {"Nb–Cl": 2.263}, "bond_order": 1.06, "relaxed_force_constant_N_per_m": 229, "ligand's_intrinsic_charge_e": -0.23}, {"ligand": "Cl", "count": 2, "distances_Å": {"Nb–Cl": 2.312}, "bond_order": 0.95, "relaxed_force_constant_N_per_m": 216, "ligand's_intrinsic_charge_e": -0.3}], "angles_degrees": {"Cl–Nb–Cl": [90, 120, 180]}, "centre's_charge_e": {"intrinsic": 1.28, "Bader": 2.43}, "dipole_moment_D": 0.0, "highest_filled_level_eV": -9.15, "orbital_gap_eV": 4.86, "zero_point_energy_kJ_per_mol": 17.7, "entropy_at_298_K_J_per_mol_K": 394, "strongest_harmonic_infrared_bands_[cm⁻¹,km/mol]": [[146, 7], [176, 6], [404, 246], [438, 264]], "atoms_Å": "Nb 0.000 0.000 0.000; Cl -1.418 -1.744 0.259; Cl -1.399 1.328 1.274; Cl 1.399 -1.327 -1.276; Cl -0.253 1.413 -1.749; Cl 1.671 0.332 1.489"}}, {"species": "C2H4", "name": "ethylene", "formula": "C2H4", "smiles": "C=C", "spin": "singlet"}], "run_times": ["search over shapes, conformers and spins, with the learned potential OrbMol-v2, 3 runs (6 to 12 atoms): 14 to 91 s each on 4 vCPUs (AMD EPYC).", "PBE0-D3(BJ) relaxations and vibrations, in the DFT code (12 atoms): 526 s on 8 vCPUs (AMD EPYC).", "single points in four functionals, with PBE0's charges and bond orders, in the DFT code (12 atoms): 165 s on 8 vCPUs (AMD EPYC).", "PBE0-D3(BJ) relaxations and vibrations, in the DFT code, 2 runs (6 atoms): 10 to 376 s each on 4 vCPUs (AMD EPYC).", "single points in four functionals, with PBE0's charges and bond orders, in the DFT code, 2 runs (6 atoms): 17 to 69 s each on 4 vCPUs (AMD EPYC).", "PBE0 single points without and with spin–orbit coupling, in the DFT code, 3 runs (6 to 12 atoms): 3 to 38 s each on 4 vCPUs (AMD EPYC).", "CCSD(T) in a triple-zeta basis, and MP2 in a quadruple-zeta one, in the DFT code, 2 runs (6 to 12 atoms): 39 to 367 s each on 16 vCPUs (AMD EPYC).", "CCSD(T) in a triple-zeta basis, and MP2 in a quadruple-zeta one, in the DFT code (6 atoms): 5 s on 4 vCPUs (AMD EPYC).", "PBE0-D3(BJ) single points of the two unrelaxed fragments, in the DFT code (6 atoms): 14 s on 4 vCPUs (AMD EPYC)."]}